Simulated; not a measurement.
{"formula": "V(SO4)2", "space_group": "P1", "property": "band gap", "method": {"name": "HSE06, without phonons or spin–orbit coupling", "program": "dft", "known_error": "In our tests on seven magnetic oxides of Ti or V, HSE06's gap was 0.9 to 2.2 eV wider than the measured one."}, "notes": ["The least direct gap is taken within one spin.", "HSE06 can hold up moments and open a false gap in a compound that is really a metal, as many with one d electron or a mixed valence are.", "Coordinates of k are in the reciprocal axes of the conventional cell.", "The remaining notes are on the crystal's structure and ground state.", "r²SCAN+U can choose the wrong magnetic order, or give one to a crystal that really has none.", "A U can give moments to a compound with one d electron that really has none, as it does the metal SrVO₃, and VO₂, whose ions really pair.", "With a U, an order of the d orbitals can distort a crystal far more than it really does."], "caution": "The crystal's structure or ground state is in some doubt; see the notes after the results.", "structure": {"cell": {"a": 8.059, "b": 8.117, "c": 8.723, "alpha": 63.12, "beta": 62.57, "gamma": 60.45}, "sites": [["V", "1a", 0, 0, 0], ["V", "1a", 0.1971, 0.2179, 0.3953], ["V", "1a", 0.5061, 0.5152, 0.4827], ["S", "1a", 0.108, 0.8209, 0.6798], ["S", "1a", 0.3127, 0.6162, 0.186], ["S", "1a", 0.4012, 0.121, 0.686], ["S", "1a", 0.5992, 0.9053, 0.177], ["S", "1a", 0.8084, 0.4125, 0.6849], ["S", "1a", 0.8827, 0.3309, 0.1823], ["O", "1a", 0.0044, 0.3986, 0.5365], ["O", "1a", 0.0219, 0.3158, 0.2617], ["O", "1a", 0.0606, 0.0253, 0.5564], ["O", "1a", 0.0702, 0.8485, 0.8599], ["O", "1a", 0.1063, 0.7553, 0.1758], ["O", "1a", 0.2498, 0.0648, 0.858], ["O", "1a", 0.3196, 0.4112, 0.2318], ["O", "1a", 0.3213, 0.631, 0.3492], ["O", "1a", 0.3296, 0.7113, 0.6208], ["O", "1a", 0.3533, 0.108, 0.5409], ["O", "1a", 0.3553, 0.3364, 0.648], ["O", "1a", 0.3916, 0.0272, 0.2631], ["O", "1a", 0.4684, 0.6554, 0.0272], ["O", "1a", 0.6031, 0.0012, 0.6755], ["O", "1a", 0.6211, 0.9084, 0.0054], ["O", "1a", 0.6388, 0.699, 0.3101], ["O", "1a", 0.6802, 0.38, 0.6224], ["O", "1a", 0.6858, 0.339, 0.3286], ["O", "1a", 0.7121, 0.5986, 0.7162], ["O", "1a", 0.7426, 0.975, 0.1716], ["O", "1a", 0.8455, 0.2386, 0.8454], ["O", "1a", 0.8728, 0.49, 0.0226], ["O", "1a", 0.9626, 0.1341, 0.1516], ["O", "1a", 0.9904, 0.7234, 0.7039]], "relaxed_in": "r²SCAN+U (U = 1 eV on V)", "starting_structure": "a calculated one from the Materials Project"}, "values": {"band_gap_eV": 2.4, "gap_type": "indirect, but nearly direct", "valence_top_at": "zone-boundary point k = (0.5, 0.5, 0)", "conduction_bottom_at": "zone-boundary point k = (0.5, 0, 0.5)", "least_direct_gap_eV": 2.42, "least_direct_gap_at": "zone-boundary point k = (0.5, 0.5, 0)", "sizes_of_the_largest_moments_within_atomic_spheres_μB": {"V": 0.82}}, "ground_state": {"method": "r²SCAN+U", "program": "dft", "energy_above_hull_meV_per_atom": 27, "band_gap_eV": 0.97, "magnetic_order": "ferromagnetic"}, "notes_on_the_results": {"notes": ["Both edges belong to the majority spin.", "The remaining notes are on the crystal's structure and ground state.", "The crystal's relaxation began in space group R3 with 33 atoms in the primitive cell, and didn't keep that symmetry.", "The crystal lies 27 meV per atom above another structure of this formula, one from the Materials Project in space group Pbca."]}, "run_times": {"this_property": ["HSE06 single point with band energies (33 atoms, 3×3×3 k-mesh, bands at 11 k-points, spin-polarised): 2.8 min on 16 vCPUs (AMD EPYC)."]}}